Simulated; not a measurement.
{"formula": "MgHgSeS", "space_group": "R3m", "property": "surface energy and band edges", "of": {"face": "(0 1 -1 5)", "terminations": ["S, with Mg at 0.49 Å beneath it as cut", "Hg, with Se at 0.20 Å beneath it as cut"]}, "method": {"name": "r²SCAN+rVV10 on a slab", "program": "dft"}, "notes": ["The cut breaks 2.6 Hg–Se (2.63 Å), 2.6 Mg–S (2.49 Å) and 2.6 Mg–Se (2.57 Å) bonds per nm², for the two new faces together.", "The slab's two sides differ, so its energy and stress are their means, and any pair of numbers is in the order of the terminations.", "The slab is bare and stoichiometric. A learned potential (PET-OMat) chose its cut.", "The values leave out spin–orbit coupling.", "The remaining notes are on the crystal's structure and ground state.", "Without spin–orbit coupling, a narrow gap in r²SCAN+rVV10 of a compound of Sb, Te, Hg or Tl can be too wide as well as too narrow."], "caution": "Some of these results are doubtful; see the notes after them.", "structure": {"cell": {"a": 4.172, "c": 20.421}, "sites": [["Mg", "3a", 0, 0, 0], ["Hg", "3a", 0, 0, 0.4888], ["Se", "3a", 0, 0, 0.8739], ["S", "3a", 0, 0, 0.3639]], "relaxed_in": "r²SCAN+rVV10", "starting_structure": "a calculated one from the Alexandria database", "slab": {"atoms": 32, "thickness_A": 21.7, "surface_cell": {"a": 4.17, "b": 9.32, "gamma": 77.1}}}, "values": {"mean_surface_energy_J_per_m2": null, "ionisation_energy_eV": null, "electron_affinity_eV": null}, "ground_state": {"method": "r²SCAN+rVV10", "program": "dft", "energy_above_hull_meV_per_atom": 99, "magnetic_order": "none"}, "notes_on_the_results": {"notes": ["As cut, the slab seems to have an electric field inside, from a polar cut or from charge that passes between its sides, and it wasn't relaxed. Another termination of this face needn't have one. Such a field tilts a slab's levels, and makes its energy depend on its thickness. So its figures are unreliable, and none is given as a value."], "on_the_method": {"known_error": "None applies, since it gives no value."}}, "run_times": {"this_property": ["The learned potential PET-OMat, first guess at the structure, which DFT may not use (4 atoms): 10 s on 4 vCPUs (AMD EPYC).", "The learned potential PET-OMat, screening and relaxations of candidate slabs, 5 runs (at most 128 atoms): from 28 s (1 face) to 3.0 min (12 faces) on 16 vCPUs, summing to 5.5 min.", "r²SCAN+rVV10 relaxation in a fixed cell (28 atoms, 16 k-points, cell with vacuum, 6 steps): 1.9 min on 4 vCPUs (Intel Xeon 6975P-C).", "r²SCAN+rVV10 relaxation in a fixed cell, 3 runs (cell with vacuum): from 33 s (20 atoms, 18 k-points, 9 steps) to 71 s (40 atoms, 16 k-points, 8 steps) on 16 vCPUs (AMD EPYC), summing to 2.5 min.", "r²SCAN+rVV10 single point, 9 runs: from 10 s (4 atoms, 272 k-points) to 95 s (4 atoms, 2,002 k-points) on 4 vCPUs, summing to 6.5 min.", "r²SCAN+rVV10 single point, 20 runs: from 14 s (28 atoms, 9 k-points, cell with vacuum) to 3.7 min (56 atoms, 49 k-points, cell with vacuum) on 16 vCPUs, summing to 22 min.", "r²SCAN+rVV10 single point with band energies, 2 runs (cell with vacuum): 51 s (28 atoms, 28 k-points, bands at 26 k-points) and 64 s (40 atoms, 16 k-points, bands at 20 k-points) on 16 vCPUs (AMD EPYC).", "r²SCAN+rVV10 single point with band energies (4 atoms, 196 k-points, bands at 1 k-point): 8 s on 4 vCPUs (AMD EPYC).", "HSE06 single point with band energies (4 atoms, 196 k-points, bands at 1 k-point): 23 s on 16 vCPUs (AMD EPYC).", "HSE06 single point (28 atoms, 9 k-points, cell with vacuum): 71 s on 16 vCPUs (AMD EPYC).", "Together these used 9.4 vCPU-hours.", "These runs were for 9 cuts of its faces together."]}}